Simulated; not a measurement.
{"material": "W(110) on TaN-ended TaN(10−11) (tungsten carbide structure)", "family": "metal films on conducting carbides and nitrides", "design": {"metal": "W(110)", "substrate": "theta-TaN(10-11):TaN"}, "interface": "W(110) on TaN-ended TaN(10−11) (tungsten carbide structure)", "metal_structure": "bcc", "model": "A clean film on a clean face, at 0 K. It is strained to a common cell with at least six of its atoms to a layer, and never to a smaller one or a multiple of that, even where the two lattices match, so it usually meets the face at many different sites. The work of adhesion is the work to part them, or twice the metal's surface energy if that is less. The contact angle follows from it by the Young–Dupré equation.", "method": "r²SCAN+rVV10 with PAW at 450 eV, in the DFT code. The learned potential PET-MAD searched for the face's reconstruction and the film's placing, and DFT relaxed the lowest that it found, with the ceramic's lower half held and the film's outer layers rigid. There is no dipole correction. Each material's crystal and surface energy, and an insulator's band edges, were calculated once beforehand, and aren't among this design's timed runs.", "check_against_measurements": {"summary": "The work of adhesion was compared with published wetting, mostly read at second hand (Samsonov 1980, Xiao 1996, Nicholas 1998, Frage 2002, and others). Nearly all is of liquid drops, whose works were divided by 0.78, the median ratio of the liquids' measured tensions to the calculated surface energies. Only six pairs on these crystals were scored, too few for a verdict. Changes between Ag, Cu, Co and Ni on TiN were 0.89 J/m² off, against 1.68 for predicting none. The one change of substrate was 2.7 J/m² off, against a single doubtful angle for Co on ZrN, so the least change is supported only for a change of metal. On TiN and TiC, Ag, Cu, Co and Sn came out 0.5 to 1.2 J/m² too high. Pairs that reacted in the laboratory or were disputed were left out, though some are allowed here, such as Co on TiC. The angle was not scored, and the height is unchecked. Those six are all on the rock salt structure. Two that were found later, Cu on Mo₂C and Ag on Ti₂SnC, were missed by 0.1 and 0.2 J/m². The second was calculated to wet fully, so its value is just twice silver's surface energy. The other structures are unchecked, as are films of Sb, Bi and compounds.", "properties": {"work of adhesion": {"bar": "missed, with an error in a change of 1.30 J/m² where at most 0.45 was allowed, on 4 independent changes where 8 were needed", "least_change_taken_as_resolved": "1.5 J/m²"}}}, "known_limit": "The work to part is the strained film's, while the metal's surface energy is the unstrained one. The contact angle, the cap on the work of adhesion and any interface energy therefore mix the two, and may be biased where the strain changes the film's area by over 5%, as it does in this cell. The size of that bias wasn't calculated.", "warnings": ["This face's ending names its highest atoms, or an ionic crystal's highest cation, which needn't make up its whole outer plane."], "work_of_adhesion_J_per_m2": 4.62, "work_to_part_J_per_m2": 4.62, "work_to_part_before_sides_relax_J_per_m2": 5.34, "work_to_part_by_PET_MAD_J_per_m2": 3.86, "contact_angle_degrees": 80, "metal_surface_energy_J_per_m2": 3.91, "ceramic_surface_energy_mean_of_both_faces_J_per_m2": 3.71, "first_layer_above_highest_ceramic_atom_angstrom": 1.96, "first_layer_to_nearest_ceramic_atom": {"W–N": {"least_angstrom": 2.05, "mean_angstrom": 2.41}, "W–Ta": {"least_angstrom": 2.6, "mean_angstrom": 2.75}}, "in_the_top_angstrom_of_a_cell_of_the_bare_face": "1 N and 1 Ta", "area_angstrom2": 45.0, "film_principal_strains": [0.066, -0.0047], "angle_as_laid_between_film_shortest_in_plane_bond_and_face_shortest_repeat_degrees": 27.7, "k_mesh": [5, 3, 1], "crystals": ["TaN is indexed in P-6m2, with a = 2.930 Å, c = 2.880 Å, as DFT relaxed it. It started from the Crystallography Open Database's entry 1538016, which PET-MAD relaxed first."], "structure_relaxed_by_PET_MAD": {"cell_angstrom": [[5.153, -2.737, 0.0], [6.127, 5.474, 0.0], [0.0, 0.0, 27.546]], "elements": ["N", "N", "N", "N", "Ta", "Ta", "Ta", "Ta", "N", "N", "N", "N", "Ta", "Ta", "Ta", "Ta", "N", "N", "N", "N", "Ta", "Ta", "Ta", "Ta", "N", "N", "N", "N", "Ta", "Ta", "Ta", "Ta", "N", "N", "N", "N", "Ta", "Ta", "Ta", "Ta", "W", "W", "W", "W", "W", "W", "W", "W", "W", "W", "W", "W", "W", "W", "W", "W", "W", "W", "W", "W", "W", "W", "W", "W"], "positions_angstrom": [[1.03, 0.442, 13.334], [5.142, 0.424, 13.369], [4.103, 3.041, 13.424], [8.189, 3.117, 13.263], [3.149, 1.203, 13.088], [7.254, 1.213, 13.092], [6.249, 3.948, 13.105], [4.124, -1.569, 13.13], [7.259, -0.356, 11.492], [6.19, 2.364, 11.483], [10.326, 2.361, 11.504], [3.147, -0.364, 11.485], [1.107, 0.441, 11.2], [5.216, 0.418, 11.198], [4.177, 3.159, 11.211], [8.277, 3.16, 11.169], [5.249, -1.13, 9.6], [4.207, 1.606, 9.606], [8.322, 1.603, 9.601], [7.27, 4.345, 9.596], [7.313, -0.345, 9.279], [6.268, 2.392, 9.279], [10.376, 2.392, 9.279], [3.204, -0.345, 9.279], [2.211, 0.843, 7.664], [6.319, 0.843, 7.664], [5.274, 3.58, 7.664], [9.383, 3.58, 7.664], [5.299, -1.114, 7.373], [4.254, 1.623, 7.373], [8.363, 1.623, 7.373], [7.318, 4.36, 7.373], [0.232, 0.087, 5.837], [4.34, 0.087, 5.837], [3.295, 2.825, 5.837], [7.404, 2.825, 5.837], [2.231, 0.85, 5.5], [6.339, 0.85, 5.5], [5.294, 3.588, 5.5], [9.403, 3.588, 5.5], [8.06, 0.426, 15.514], [5.269, 1.891, 15.122], [5.169, -0.856, 15.439], [2.36, 0.387, 15.47], [8.231, 3.144, 15.344], [10.78, 1.917, 15.61], [9.396, 1.146, 17.66], [6.802, 2.489, 17.592], [6.497, -0.212, 17.628], [3.927, 1.128, 17.594], [3.593, -1.549, 17.608], [1.018, -0.243, 17.654], [7.941, 0.458, 19.81], [5.365, 1.827, 19.81], [5.04, -0.91, 19.81], [2.463, 0.458, 19.81], [8.266, 3.196, 19.81], [10.842, 1.827, 19.81], [9.392, 1.142, 22.046], [6.815, 2.511, 22.046], [6.491, -0.226, 22.046], [3.914, 1.142, 22.046], [3.589, -1.595, 22.046], [1.013, -0.226, 22.046]]}, "structure_relaxed_by_DFT": {"cell_angstrom": [[5.153, -2.737, 0.0], [6.127, 5.474, 0.0], [0.0, 0.0, 27.546]], "elements": ["N", "N", "N", "N", "Ta", "Ta", "Ta", "Ta", "N", "N", "N", "N", "Ta", "Ta", "Ta", "Ta", "N", "N", "N", "N", "Ta", "Ta", "Ta", "Ta", "N", "N", "N", "N", "Ta", "Ta", "Ta", "Ta", "N", "N", "N", "N", "Ta", "Ta", "Ta", "Ta", "W", "W", "W", "W", "W", "W", "W", "W", "W", "W", "W", "W", "W", "W", "W", "W", "W", "W", "W", "W", "W", "W", "W", "W"], "positions_angstrom": [[1.031, 0.426, 13.369], [5.127, 0.421, 13.391], [4.114, 3.029, 13.409], [8.185, 3.116, 13.241], [3.159, 1.208, 13.077], [7.236, 1.201, 13.08], [6.238, 3.933, 13.089], [4.125, -1.573, 13.11], [7.268, -0.358, 11.499], [6.205, 2.366, 11.486], [10.346, 2.365, 11.506], [3.161, -0.358, 11.494], [1.115, 0.437, 11.2], [5.219, 0.417, 11.188], [4.178, 3.16, 11.196], [8.283, 3.16, 11.162], [5.258, -1.127, 9.593], [4.215, 1.61, 9.597], [8.327, 1.606, 9.59], [7.277, 4.348, 9.592], [7.313, -0.345, 9.279], [6.268, 2.392, 9.279], [10.376, 2.392, 9.279], [3.204, -0.345, 9.279], [2.211, 0.843, 7.664], [6.319, 0.843, 7.664], [5.274, 3.58, 7.664], [9.383, 3.58, 7.664], [5.299, -1.114, 7.373], [4.254, 1.623, 7.373], [8.363, 1.623, 7.373], [7.318, 4.36, 7.373], [0.232, 0.087, 5.837], [4.34, 0.087, 5.837], [3.295, 2.825, 5.837], [7.404, 2.825, 5.837], [2.231, 0.85, 5.5], [6.339, 0.85, 5.5], [5.294, 3.588, 5.5], [9.403, 3.588, 5.5], [8.056, 0.436, 15.457], [5.286, 1.889, 15.102], [5.16, -0.838, 15.377], [2.342, 0.364, 15.428], [8.235, 3.137, 15.289], [10.758, 1.914, 15.575], [9.392, 1.138, 17.606], [6.807, 2.502, 17.533], [6.487, -0.203, 17.567], [3.928, 1.131, 17.53], [3.585, -1.555, 17.559], [1.014, -0.228, 17.601], [7.94, 0.463, 19.749], [5.363, 1.831, 19.749], [5.039, -0.906, 19.749], [2.462, 0.463, 19.749], [8.265, 3.2, 19.749], [10.841, 1.831, 19.749], [9.391, 1.147, 21.985], [6.814, 2.516, 21.985], [6.489, -0.222, 21.985], [3.913, 1.147, 21.985], [3.588, -1.59, 21.985], [1.012, -0.222, 21.985]]}, "run_times": ["search of a film's placings with PET-MAD (64 atoms): 57 s on 16 vCPUs (AMD EPYC).", "r²SCAN+rVV10 relaxation of a slab, 5 runs (24 to 64 atoms): 25 to 98 s each on 16 vCPUs (AMD EPYC)."]}